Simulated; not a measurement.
{"formula": "BaSn(AsO4)2", "space_group": "P-3", "property": "Bader charges", "method": {"name": "r²SCAN, with Bader's analysis of the density", "program": "our DFT code", "known_error": "In our tests on over 100 crystals, our DFT code's and VASP's mean charges of an element differed by 0.01 e in the median, and by about 0.3 e at most, in perchlorates, where our DFT code's match a calculation with all the electrons."}, "notes": ["A Bader charge is not an oxidation state: in a salt it's usually smaller, and in an alloy it also counts how the atoms share the space.", "Our own script averages the atoms' charges, and gives any maximum of the density on a bond between two like atoms of a non-metal or metalloid to those atoms.", "The values leave out spin–orbit coupling.", "The remaining notes are on the crystal's structure and ground state.", "The gap in r²SCAN is typically 20 to 30% too narrow, by our tests."], "caution": "The crystal's structure or ground state is in some doubt; see the notes after the results.", "structure": {"cell": {"a": 5.073, "c": 7.927}, "sites": [["Ba", "1a", 0, 0, 0], ["Sn", "1b", 0, 0, 0.5], ["As", "2d", "1/3", "2/3", 0.274], ["O", "2d", "1/3", "2/3", 0.0647], ["O", "6g", 0.0359, 0.3307, 0.3392]], "relaxed_in": "r²SCAN", "starting_structure": "a calculated one from the Alexandria database"}, "values": {"mean_charges_e": {"Ba": 1.7, "Sn": 2.69, "As": 2.84, "O": -1.26}, "mean_basin_volumes_Å3": {"Ba": 25.2, "Sn": 9.6, "As": 7.8, "O": 15.8}}, "ground_state": {"method": "r²SCAN", "program": "our DFT code", "energy_above_hull_meV_per_atom": 14, "magnetic_order": "none"}, "notes_on_the_results": {"notes": ["The remaining notes are on the crystal's structure and ground state.", "The crystal lies 14 meV per atom above another structure of this formula, one from OQMD in space group C2/m."]}, "run_times": {"this_property": ["Our DFT code, r²SCAN single point with Bader charges (12 atoms, 288 k-points): 14 s on 4 vCPUs (AMD EPYC)."]}}